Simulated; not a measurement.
{"title": "an adsorbed ReO₂ taking O from the terrace, and leaving as ReO₃, on Re(0001) with 4 O on the cell's terrace", "sort": "a metal adatom's uptake of a ligand, and its desorption", "process": "chemical etching, by neutral molecules or atoms in a vacuum, with no ions, light or solvent", "equation": "*ReO₂ + *O → ReO₃(g)", "notation": "A star marks an atom or group that is bound to the metal, and (g) one molecule in the gas. The adatom is written with every ligand that touches it, whether or not that also touches the terrace.", "surface": "Re(0001), with one Re adatom as *ReO₂, and 4 further O on the terrace in each cell (3.8 per nm²). A learned potential relaxed 240 arrangements, and DFT 3 of the lowest that have just those ligands on the adatom, a further O near it and a whole terrace. The lowest that kept those ligands and the terrace in DFT began the search for paths. But the energies count from a form that r²SCAN+rVV10 puts about 0.31 eV lower. It came from a later check, which compared the minima that DFT had already met with any new ones that a learned potential proposed and DFT relaxed, with the further O at any distance. Another may be lower still.", "series": [{"series": "A metal's adatom takes a ligand from the terrace and desorbs (the element that it takes: O; the atoms of that element that it already has: 2; its other ligands, which are O atoms: 0; the atoms of that element on the cell's terrace: 4)", "what_changes": "the metal and its face", "here": "Re on Re(0001)"}, {"series": "A metal's adatom takes a ligand from the terrace and desorbs (the metal and its face: Re on Re(0001); the atoms of that element that it already has: 2; its other ligands, which are O atoms: 0; the atoms of that element on the cell's terrace: 4)", "what_changes": "the element that it takes", "here": "O"}, {"series": "A metal's adatom takes a ligand from the terrace and desorbs (the metal and its face: Re on Re(0001); the element that it takes: O; its other ligands, which are O atoms: 0; the atoms of that element on the cell's terrace: 4)", "what_changes": "the atoms of that element that it already has", "here": 2}, {"series": "A metal's adatom takes a ligand from the terrace and desorbs (the metal and its face: Re on Re(0001); the element that it takes: O; the atoms of that element that it already has: 2; its other ligands, which are O atoms: 0)", "what_changes": "the atoms of that element on the cell's terrace", "here": 4}], "method": {"slab": "The slab was cut from the bulk crystal, with 4 atomic layers. The lowest 2 are held at the bulk's places. For this record DFT relaxed all but the 32 held atoms of the slab's 71 (Re₆₅O₆), in a periodic cell of 11.01 by 11.01 Å at 120° (1.05 nm²) that is 22.5 Å high.", "dft": "Plane-wave PAW DFT in our DFT code, with a cutoff of 540 eV (around which the plane waves fade out), a 3×3 mesh of k-points centred on Γ, Gaussian smearing of 0.2 eV and a dipole correction. Each gas is one molecule in a box, at the same cutoff. Structures were converged on r²SCAN+rVV10's own forces, to 0.03 eV/Å unless a doubt says otherwise, by our optimiser, in which a learned potential only chooses the next point. Each energy is then a single point with a search for lower electronic states, magnetic ones included. The values in rev-vdW-DF2 and RPBE are such single points on r²SCAN+rVV10's structures, and not those methods' own minima or saddles. RPBE has no dispersion term, so can put a state that dispersion binds, as it does a large adsorbed molecule, far too high. VASP 6.6.1 repeated some of r²SCAN+rVV10's single points, with its own PAW datasets and a cutoff of 600 eV.", "search": "Paths were searched with the potential PET-MAD (PET-MAD-S 1.6, learned from r²SCAN without spin), with D3(BJ) added. From 2 choices of reacting atoms it relaxed 443 poses with the bonds half made, tried to climb from 28 of them to saddles, and drove the bonds from 40 other starts, and found 41 paths, repeats included. The choices were of these sorts: with O pulled along the terrace; with O pulled off the terrace. 6 of the lowest paths were then tried in DFT. Each saddle has a negative curvature in DFT, and was followed down on both sides. A lower path, or another reaction altogether, may exist. Beside those counts, a second search from 50 new starts, with another learned potential, offered DFT four further paths. A further search with the first potential set a terrace's O down all around the group, and pulled it in from 5 places where it came to rest. That gave no path, or none that looked clearly better, for DFT to follow. The path from those searches leaves out a move of over 1 Å on the terrace. So a learned potential tried 258 hops, turns and uptakes, in search of a whole route, with any minima that the terrace's symmetry or an exchange of like atoms relates taken as one. DFT sized 3 routes, by a few steps of relaxation at new minima, and across the proposed modes of new saddles. The record gives the best that DFT then followed, with each saddle converged and followed down on both sides. Not every saddle's vibrations were calculated, and at those without, only a few directions were tested for a second negative curvature.", "zero_point_terms": "They are harmonic, from the vibrations of 9 atoms at and around the reacting bonds, with all the others held.", "warnings": "The optimiser's points go through the program's interface for dynamics, which can warn of a trajectory's energy whenever the search jumps to an unrelated structure. A real change of electronic state at a given structure shows against its single point, and is then listed as a doubt."}, "known_errors": ["This sort of step hasn't been checked against measurements. In a related check of 14 measured bonds of H, O, Cl and I atoms to metals, r²SCAN+rVV10 overbound by a mean 12% (28% in the four with a halogen), where RPBE erred by 5%.", "In 25 such steps whose site and path were searched again, from other seeds and harder, the barrier moved by a mean 0.09 eV (16%). It fell by 0.1 to 0.2 eV in four, and rose by 0.1 to 0.5 eV in six. ", "Energies are electronic ones, extrapolated to no smearing, with no zero-point, thermal or entropy terms and no spin–orbit coupling. They hold for this slab and coverage, and the slab's size wasn't varied for this case.", "The adatom stands for one that a step edge, an ion or earlier etching has supplied, and the cost of making it isn't included. Real metals often etch through a thicker reacted layer, or as dimers and trimers, which weren't calculated."], "doubts": ["The leaving molecule has an open shell, for which semilocal DFT without spin–orbit coupling is less sure. That bears only on the energies to the gas."], "reacting_bonds": {"mechanism_searched": "The adatom binds one more O, which may also stay bound to the terrace. The path ends at the adsorbed ReO₃, if that has a minimum, and the desorption is then given only as an energy.", "bonds_to_form": ["Re65–O68"], "bonds_free_to_break_or_stay": ["Re53–O68", "Re57–O68", "Re58–O68"]}, "outcome": "Three saddles were found on the path. The step's largest rise is from the surface before the step to the products apart. At the path's end the new ligand is on 1 terrace atom.", "values": [{"quantity": "barrier", "definition": "The energy of saddle 3 less that of the surface before the step. It's the path's largest rise from a minimum to a later saddle.", "eV": {"r²SCAN+rVV10": 1.55, "rev-vdW-DF2": 1.4, "RPBE": 1.2}, "agreement": "The slab's 2 methods with dispersion span 0.15 eV, or 10% of r²SCAN+rVV10's value.", "zero_point_term_to_add_eV": {"r²SCAN+rVV10": -0.03}}, {"quantity": "reverse barrier", "definition": "The energy of saddle 3 less that of the path's end. It's the largest such rise on the way back from the path's end, from a minimum that has the new bond, and before any clearly lower one that lacks it.", "eV": {"r²SCAN+rVV10": 0.51, "rev-vdW-DF2": 0.51, "RPBE": 0.71}, "agreement": "The slab's 2 methods with dispersion span 0.00 eV, or 0% of r²SCAN+rVV10's value.", "zero_point_term_to_add_eV": {"r²SCAN+rVV10": -0.03}}, {"quantity": "largest rise", "definition": "Each method's own largest rise from one state to a later one, between the reactants and the products, among the states that it calculated. In r²SCAN+rVV10 it's from the surface before the step to the products apart.", "eV": {"r²SCAN+rVV10": 5.76, "rev-vdW-DF2": 5.2, "RPBE": 3.61}, "agreement": "The slab's 2 methods with dispersion span 0.56 eV, or 10% of r²SCAN+rVV10's value.", "zero_point_term_to_add_eV": {"r²SCAN+rVV10": -0.02}}, {"quantity": "reaction energy", "definition": "The energy of the products apart less that of the surface before the step. It's negative where the step releases energy. The surface after is the lowest of 3 relaxed forms.", "eV": {"r²SCAN+rVV10": 5.76, "rev-vdW-DF2": 5.2, "RPBE": 3.61}, "agreement": "The slab's 2 methods with dispersion agree on the sign, and span 0.56 eV, or 10% of r²SCAN+rVV10's value. RPBE, without dispersion, has the same sign as r²SCAN+rVV10.", "zero_point_term_to_add_eV": {"r²SCAN+rVV10": -0.02}}, {"quantity": "reaction energy before anything leaves", "definition": "The energy of the path's end less that of the surface before the step. The path's end may not be the adsorbed product's lowest form.", "eV": {"r²SCAN+rVV10": 1.04, "rev-vdW-DF2": 0.89, "RPBE": 0.49}, "agreement": "The slab's 2 methods with dispersion agree on the sign, and span 0.15 eV, or 14% of r²SCAN+rVV10's value. RPBE, without dispersion, has the same sign as r²SCAN+rVV10.", "zero_point_term_to_add_eV": {"r²SCAN+rVV10": 0.01}}, {"quantity": "desorption energy of what leaves", "definition": "The energy of the products apart less that of the path's end. It includes the surface's relaxation afterwards, and no barrier to it was searched for. The path's end may not be the adsorbed product's lowest form.", "eV": {"r²SCAN+rVV10": 4.72, "rev-vdW-DF2": 4.31, "RPBE": 3.12}, "agreement": "The slab's 2 methods with dispersion agree on the sign, and span 0.41 eV, or 9% of r²SCAN+rVV10's value. RPBE, without dispersion, has the same sign as r²SCAN+rVV10.", "zero_point_term_to_add_eV": {"r²SCAN+rVV10": -0.02}}, {"quantity": "reaction energy to the lowest adsorbed product found", "definition": "The energy of the lowest adsorbed product found, less that of the surface before the step. It came from a later check, which compared the minima that DFT had already met with any new ones that a learned potential proposed and DFT relaxed. No path to it is given. In it the adatom is on 3 terrace atoms, and has O at 1.70 Å (clear of the terrace), O at 1.79 Å (on 1 terrace atom) and O at 1.80 Å (on 1 terrace atom).", "eV": {"r²SCAN+rVV10": 0.7, "rev-vdW-DF2": 0.58, "RPBE": 0.2}, "agreement": "The slab's 2 methods with dispersion agree on the sign, and span 0.12 eV, or 17% of r²SCAN+rVV10's value. RPBE, without dispersion, has the same sign as r²SCAN+rVV10."}, {"quantity": "desorption energy from the lowest adsorbed product found", "definition": "The energy of the products apart less that of this adsorbed product. No barrier to it was searched for.", "eV": {"r²SCAN+rVV10": 5.06, "rev-vdW-DF2": 4.62, "RPBE": 3.41, "r²SCAN+rVV10 in VASP": 5.05}, "agreement": "The slab's 2 methods with dispersion agree on the sign, and span 0.44 eV, or 9% of r²SCAN+rVV10's value. RPBE, without dispersion, has the same sign as r²SCAN+rVV10."}], "rate_constants": {"about": "log₁₀ of rates in s⁻¹ over one saddle at one site, by harmonic transition-state theory. Each takes its method's energies, and r²SCAN+rVV10's quantum vibrations of the atoms that the zero-point terms cover, with those under 50 cm⁻¹ raised to that. The spread is that of the methods with dispersion. It isn't the whole error, since tunnelling, other paths, anharmonic motion and the other atoms' entropy are left out. None is given where a barrier is too low for the theory, or from a molecule that the method binds by under 3kT. They haven't been checked against measurements, and aren't rates of growth or etching.", "tables": [{"of": "From the surface before the step over saddle 3. The products lie above this saddle, so the whole step can be far slower.", "rates": [{"celsius": 25, "log10_per_second": {"r²SCAN+rVV10": -12.8, "rev-vdW-DF2": -10.2, "RPBE": -6.8}, "spread_in_decades": 2.6}, {"celsius": 250, "log10_per_second": {"r²SCAN+rVV10": -1.5, "rev-vdW-DF2": 0.0, "RPBE": 1.9}, "spread_in_decades": 1.5}, {"celsius": 600, "log10_per_second": {"r²SCAN+rVV10": 4.5, "rev-vdW-DF2": 5.4, "RPBE": 6.5}, "spread_in_decades": 0.9}]}, {"of": "Backwards from the path's end over saddle 3.", "rates": [{"celsius": 25, "log10_per_second": {"r²SCAN+rVV10": 4.4, "rev-vdW-DF2": 4.5, "RPBE": 1.0}, "spread_in_decades": 0.1}, {"celsius": 250, "log10_per_second": {"r²SCAN+rVV10": 8.0, "rev-vdW-DF2": 8.1, "RPBE": 6.1}, "spread_in_decades": 0.1}, {"celsius": 600, "log10_per_second": {"r²SCAN+rVV10": 10.0, "rev-vdW-DF2": 10.0, "RPBE": 8.8}, "spread_in_decades": 0.0}]}]}, "notes": ["In the surface after the step the other adsorbed O atoms are in the lowest arrangement that was relaxed for this record, so the energies to the gas include their rearranging."], "states": {"about": "All of these are r²SCAN+rVV10's, unless a key names another method. An atom's number is its place in the cell, and a bonded neighbour is any atom within about 1.3 times the sum of the covalent radii, which at a saddle can be a mere contact. Energies count from the surface before the step, with any arriving gas far away. An imaginary wavenumber is from DFT's curvature along a direction that the optimiser's model gave, so its size is a lower limit. Atoms' moments are Hirshfeld's. Where a molecule has no bound empty level, its LUMO is a state of its box. A d band's centre is taken from 10 eV below the Fermi level to 5 eV above. The dipole is the whole cell's, and is positive where its positive end is on top.", "in_order": [{"state": "the surface before the step", "is": "a minimum", "energy_eV": 0.0, "lengths_Å": {"Re65–O68": 4.86, "Re53–O68": 2.03, "Re57–O68": 2.0, "Re58–O68": 2.01}, "bonded_neighbours_Å": {"Re53": "O70 2.03, O68 2.03, 9 Re at 2.65 to 2.90", "Re57": "O68 2.00, 9 Re at 2.62 to 2.89", "Re58": "O68 2.01, 9 Re at 2.63 to 2.83", "Re65": "O66 1.84, O67 1.86, Re59 2.43, Re55 2.44, Re54 2.84, Re60 2.88", "O68": "Re57 2.00, Re58 2.01, Re53 2.03"}, "bader_charges_e": {"Re53": 0.59, "Re57": 0.3, "Re58": 0.31, "Re65": 0.94, "O68": -1.04}, "work_function_eV": 5.25, "d_band_centres_from_the_fermi_level_eV": {"Re53": -0.92, "Re57": -0.86, "Re58": -0.86, "Re65": -1.35}, "dipole_e_Å": 0.03}, {"state": "the path's start", "is": "a minimum", "energy_eV": 0.0, "lengths_Å": {"Re65–O68": 4.86, "Re53–O68": 2.03, "Re57–O68": 2.0, "Re58–O68": 2.01}}, {"state": "saddle 1", "is": "a saddle", "energy_eV": 0.18, "lengths_Å": {"Re65–O68": 4.85, "Re53–O68": 2.04, "Re57–O68": 2.0, "Re58–O68": 2.01}, "angles_deg": {"Re53–O68–Re65": 88, "Re57–O68–Re65": 146, "Re58–O68–Re65": 56}, "imaginary_wavenumber_per_cm": 87, "bonded_neighbours_Å": {"Re53": "O70 2.02, O68 2.04, 9 Re at 2.65 to 2.89", "Re57": "O68 2.00, 9 Re at 2.62 to 2.88", "Re58": "O68 2.01, 9 Re at 2.63 to 2.83", "Re65": "O67 1.74, O66 1.86, Re59 2.46, Re55 2.46, Re54 2.87, Re60 3.08", "O68": "Re57 2.00, Re58 2.01, Re53 2.04"}, "bader_charges_e": {"Re53": 0.59, "Re57": 0.3, "Re58": 0.31, "Re65": 1.1, "O68": -1.04}, "work_function_eV": 5.52, "dipole_e_Å": -0.13, "other_bonds_since_the_reactants": "Re60–O67 parted"}, {"state": "intermediate 1", "is": "a minimum", "energy_eV": 0.08, "lengths_Å": {"Re65–O68": 4.65, "Re53–O68": 2.03, "Re57–O68": 2.0, "Re58–O68": 2.01}, "other_bonds_since_the_reactants": "Re60–O67 parted"}, {"state": "saddle 2", "is": "a saddle", "energy_eV": 0.94, "lengths_Å": {"Re65–O68": 3.71, "Re53–O68": 2.02, "Re57–O68": 2.0, "Re58–O68": 2.02}, "angles_deg": {"Re53–O68–Re65": 95, "Re57–O68–Re65": 146, "Re58–O68–Re65": 57}, "imaginary_wavenumber_per_cm": 64, "bonded_neighbours_Å": {"Re53": "O70 2.02, O68 2.02, 9 Re at 2.66 to 2.89", "Re57": "O68 2.00, 9 Re at 2.63 to 2.85", "Re58": "O68 2.02, 10 Re at 2.66 to 3.12", "Re65": "O67 1.70, O66 1.79, Re59 2.44, Re54 2.81, Re58 3.12, Re55 3.23", "O68": "Re57 2.00, Re58 2.02, Re53 2.02"}, "bader_charges_e": {"Re53": 0.62, "Re57": 0.29, "Re58": 0.32, "Re65": 1.3, "O68": -1.04}, "work_function_eV": 5.78, "dipole_e_Å": -0.28, "other_bonds_since_the_reactants": "Re55–Re65, Re60–Re65 and Re60–O67 parted"}, {"state": "intermediate 2", "is": "a minimum", "energy_eV": 0.6, "lengths_Å": {"Re65–O68": 3.22, "Re53–O68": 2.02, "Re57–O68": 1.99, "Re58–O68": 2.03}, "other_bonds_since_the_reactants": "Re58–Re65 formed, and Re55–Re65, Re60–Re65 and Re60–O67 parted"}, {"state": "saddle 3", "is": "a saddle", "energy_eV": 1.55, "lengths_Å": {"Re65–O68": 2.32, "Re53–O68": 2.1, "Re57–O68": 2.23, "Re58–O68": 2.07}, "angles_deg": {"Re53–O68–Re65": 111, "Re57–O68–Re65": 144, "Re58–O68–Re65": 69}, "imaginary_wavenumber_per_cm": 136, "bonded_neighbours_Å": {"Re53": "O70 2.03, O68 2.10, 9 Re at 2.65 to 2.88", "Re57": "O68 2.23, 9 Re at 2.64 to 2.84", "Re58": "O68 2.07, 10 Re at 2.50 to 2.86", "Re65": "O67 1.70, O66 1.79, O68 2.32, Re58 2.50, Re59 2.72, Re54 2.86", "O68": "Re58 2.07, Re53 2.10, Re57 2.23, Re65 2.32"}, "bader_charges_e": {"Re53": 0.56, "Re57": 0.14, "Re58": 0.18, "Re65": 1.56, "O68": -1.08}, "work_function_eV": 5.56, "dipole_e_Å": -0.15, "other_bonds_since_the_reactants": "Re55–Re65, Re60–Re65 and Re60–O67 parted"}, {"state": "the path's end", "is": "a minimum", "energy_eV": 1.04, "lengths_Å": {"Re65–O68": 1.8, "Re53–O68": 3.58, "Re57–O68": 3.6, "Re58–O68": 2.09}, "bonded_neighbours_Å": {"Re53": "O70 2.01, 9 Re at 2.62 to 2.84", "Re57": "9 Re at 2.58 to 2.78", "Re58": "O68 2.09, 10 Re at 2.68 to 2.87", "Re65": "O67 1.70, O66 1.80, O68 1.80, Re59 2.52, Re54 2.85, Re58 2.86", "O68": "Re65 1.80, Re58 2.09"}, "bader_charges_e": {"Re53": 0.34, "Re57": 0.0, "Re58": 0.24, "Re65": 1.9, "O68": -0.97}, "work_function_eV": 5.69, "dipole_e_Å": -0.23, "other_bonds_since_the_reactants": "Re58–Re65 formed, and Re55–Re65, Re60–Re65 and Re60–O67 parted"}, {"state": "the surface after the step", "is": "a minimum", "bonded_neighbours_Å": {"Re53": "O71 2.02, 9 Re at 2.65 to 2.83", "Re57": "O69 2.02, 9 Re at 2.65 to 2.83", "Re58": "9 Re at 2.60 to 2.75"}, "bader_charges_e": {"Re53": 0.26, "Re57": 0.26, "Re58": -0.01}, "work_function_eV": 5.14, "dipole_e_Å": 0.1}, {"state": "the leaving gas", "is": "a molecule of ReO₃", "lengths_Å": {"Re65–O68": 1.7}, "bonded_neighbours_Å": {"Re65": "O66 1.70, O68 1.70, O67 1.70", "O68": "Re65 1.70"}, "bader_charges_e": {"Re65": 2.41, "O68": -0.8}, "moments_muB": {"molecule": 1.0, "Re65": 0.94}, "homo_lumo_gap_eV": {"r²SCAN+rVV10": 2.31}}]}, "structures": {"about": "Positions in Å of the reacting groups and the atoms that hold them, with the vacuum along +z. The minima and saddles are r²SCAN+rVV10's. The slab is periodic in its plane, so two bonded atoms may be printed a cell apart.", "the path's start": "Re53 4.08 0.85 12.67; Re54 2.77 3.18 12.83; Re55 1.26 5.53 12.55; Re57 6.96 0.76 12.63; Re58 5.53 3.20 12.61; Re59 4.25 5.53 12.56; Re60 2.75 7.92 12.92; Re65 2.75 5.49 14.48; O66 2.74 3.69 14.86; O67 2.73 7.32 14.85; O68 5.58 1.60 13.81", "saddle 1": "Re53 4.07 0.85 12.67; Re54 2.76 3.19 12.85; Re55 1.28 5.57 12.57; Re57 6.94 0.78 12.64; Re58 5.52 3.22 12.61; Re59 4.23 5.57 12.58; Re60 2.75 7.93 12.67; Re65 2.75 5.50 14.55; O66 2.72 3.67 14.83; O67 2.72 7.08 15.28; O68 5.56 1.62 13.82", "saddle 2": "Re53 4.08 0.82 12.66; Re54 2.72 3.11 12.62; Re55 1.41 5.55 12.65; Re57 6.93 0.79 12.64; Re58 5.51 3.24 12.71; Re59 4.16 5.62 12.62; Re60 2.76 7.94 12.56; Re65 3.65 4.63 14.79; O66 2.77 3.07 14.72; O67 4.31 5.48 16.11; O68 5.54 1.58 13.84", "saddle 3": "Re53 4.08 0.85 12.65; Re54 2.70 3.17 12.66; Re55 1.40 5.57 12.56; Re57 6.92 0.82 12.67; Re58 5.56 3.22 12.54; Re59 4.14 5.57 12.74; Re60 2.74 7.93 12.58; Re65 4.55 3.79 14.75; O66 2.85 3.21 14.77; O67 5.29 4.78 15.92; O68 5.40 1.77 14.01", "the path's end": "Re53 4.13 0.84 12.59; Re54 2.73 3.14 12.67; Re55 1.39 5.57 12.55; Re57 6.91 0.79 12.57; Re58 5.55 3.13 12.73; Re59 4.12 5.61 12.71; Re60 2.75 7.93 12.59; Re65 4.09 4.32 14.87; O66 2.62 3.30 14.77; O67 4.09 5.49 16.12; O68 5.54 3.25 14.82"}, "run_times": ["search for an adatom's site with the learned potential PET-MAD and D3(BJ), 2 runs (71 atoms): 497 to 518 s each on 16 vCPUs (AMD EPYC, Intel Xeon).", "r²SCAN+rVV10 relaxation in our DFT code, with the learned potential PET-MAD choosing the steps, 15 runs (67 to 71 atoms): 102 to 1,722 s each on 16 vCPUs (AMD EPYC, AMD EPYC 9755, Intel Xeon, Intel Xeon 6975P-C).", "r²SCAN+rVV10 single point in our DFT code, with a search for lower electronic states, 24 runs (67 to 71 atoms): 561 to 1,682 s each on 16 vCPUs (AMD EPYC, AMD EPYC 9755, Intel Xeon, Intel Xeon 6975P-C, Intel Xeon Platinum 8259CL).", "r²SCAN+rVV10 relaxations of a molecule in our DFT code, from several shapes and spins (4 atoms): 913 s on 8 vCPUs (Intel Xeon).", "starts for a second search with the learned potential PET-MAD and D3(BJ), 2 runs (71 atoms): 452 to 464 s each on 8 vCPUs (AMD EPYC).", "searches for saddles and their ends with a learned potential, and not DFT, 7 runs (71 atoms): 38 to 131 s each on one shared H100.", "single points on a second search's paths with the learned potential PET-MAD and D3(BJ), 2 runs (71 atoms): 76 to 87 s each on 4 vCPUs (AMD EPYC).", "search for the step's paths with the learned potential PET-MAD and D3(BJ), 2 runs (71 atoms): 3,491 to 5,504 s each on 16 vCPUs (AMD EPYC).", "r²SCAN+rVV10 search for saddles and their ends in our DFT code, with the learned potential PET-MAD choosing the steps, 2 runs (71 atoms): 7,089 to 14,514 s each on 16 vCPUs (AMD EPYC, AMD EPYC 9755).", "relaxations with the learned potential PET-MAD and D3(BJ) (67 atoms): 217 s on 8 vCPUs (Intel Xeon).", "r²SCAN+rVV10 relaxation of a molecule in our DFT code, with the learned potential PET-MAD choosing the steps, 2 runs (4 atoms): 144 to 161 s each on 8 vCPUs (Intel Xeon).", "r²SCAN+rVV10 single point of a molecule in our DFT code, with a search for lower electronic states, 2 runs (4 atoms): 41 to 96 s each on 8 vCPUs (Intel Xeon).", "rev-vdW-DF2 single point of a molecule in our DFT code, with a search for lower electronic states (4 atoms): 55 s on 8 vCPUs (Intel Xeon).", "RPBE single point of a molecule in our DFT code, with a search for lower electronic states (4 atoms): 31 s on 8 vCPUs (Intel Xeon).", "rev-vdW-DF2 single point in our DFT code, with a search for lower electronic states, 2 runs (71 atoms): 435 to 561 s each on 16 vCPUs (AMD EPYC 9755, Intel Xeon 6975P-C).", "RPBE single point in our DFT code, with a search for lower electronic states, 2 runs (71 atoms): 466 to 597 s each on 16 vCPUs (AMD EPYC 9755, Intel Xeon 6975P-C).", "rev-vdW-DF2 single points on 4 structures in our DFT code, with a search for lower electronic states (71 atoms): 1,517 s on 16 vCPUs (AMD EPYC).", "RPBE single points on 4 structures in our DFT code, with a search for lower electronic states (71 atoms): 1,542 s on 16 vCPUs (AMD EPYC).", "r²SCAN+rVV10 force constants by finite differences in our DFT code, 8 runs (67 to 71 atoms): 1,357 to 3,716 s each on 16 vCPUs (AMD EPYC 9755, Intel Xeon, Intel Xeon 6975P-C).", "r²SCAN+rVV10 force constants by finite differences in our DFT code (4 atoms): 403 s on 8 vCPUs (Intel Xeon).", "search for paths from an adatom's other sides with the learned potential PET-MAD and D3(BJ) (71 atoms): 1,806 s on 16 vCPUs (AMD EPYC).", "relaxations with a learned potential, and not DFT (71 atoms): 1 s on one shared H100.", "r²SCAN+rVV10 rough relaxation of a proposed saddle across its mode in our DFT code, with the learned potential PET-MAD choosing the steps, 12 runs (71 atoms): 143 to 369 s each on 16 vCPUs (AMD EPYC 9755, Intel Xeon 6975P-C).", "r²SCAN+rVV10 rough relaxation of a proposed minimum in our DFT code, with the learned potential PET-MAD choosing the steps, 9 runs (71 atoms): 150 to 449 s each on 16 vCPUs (AMD EPYC 9755, Intel Xeon 6975P-C, Intel Xeon Platinum 8488C).", "rev-vdW-DF2 single points on 5 structures in our DFT code, with a search for lower electronic states (71 atoms): 2,398 s on 16 vCPUs (Intel Xeon 6975P-C).", "RPBE single points on 5 structures in our DFT code, with a search for lower electronic states (71 atoms): 2,649 s on 16 vCPUs (AMD EPYC 9755)."]}